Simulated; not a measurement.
{"title": "Na dissolved in Ti₅Si₃", "series": ["Guests in Ti₅Si₃, between the sites", "Guests in Ti₅Si₃, on the Si site", "Guests in Ti₅Si₃, on the Ti site", "Na in silicides, between the sites", "Na in silicides, on a metal's site", "Na in silicides, on a non-metal's site"], "method": "Plane-wave PAW DFT in our DFT code, in a neutral periodic cell of the ideal crystal, of fixed size, at 0 K, with no zero-point energy or spin–orbit coupling. The learned potential PET-OMat-S 1.0 proposed starting structures, and gives none of the values. r²SCAN relaxed them with quicker settings: a 2×2×2 k-mesh, a smearing of 0.2 eV, coarser grids, larger cores for a host's late metals, and plane waves that fade out around 390 eV. r²SCAN's energies are single points at those structures, on a 5×5×5 mesh (interpolated from a coarser one) with that cutoff at 390 eV and a search for lower electronic and magnetic states, and are extrapolated from a smearing of 0.1 eV to none. PBEsol, RPBE and optB86b-vdW gave single points on the coarse mesh, with spin only where r²SCAN has moments and with those structures stretched to each one's own lattice, and take r²SCAN's correction for the mesh.", "definitions": "A solution energy is that of putting one guest atom in the crystal, and is positive where that costs energy. The guest comes from body-centred cubic Na. A removed host atom goes to a reservoir at either of two limits. Each is where the host meets that pure element (hexagonal close-packed Ti; diamond-cubic Si) or, if that comes first, where the other element's vacancies cost nothing. Each method has its own limits, which are named as in r²SCAN. These are outer bounds, which ignore antisites, the host's other compounds and any that the guest would form. A relaxation volume is by how much the defect would swell the crystal at a fixed shape (which the bulk modulus also assumes), from the cell's pressure. The strain energy is roughly what that swelling would take off the solution energy, and hasn't been taken off. A route's highest saddle includes the making of any vacancy, and so is its activation energy in equilibrium, along its easiest direction. Routes and sites that aren't listed aren't compared, and may be lower.", "known_errors": "These solution energies haven't been checked against measurements. Interstitials' barriers in compounds haven't been checked against measurements. In compounds, activation energies were on average 51% off the measured ones, and 9 of 10 were too high. That misses our mark for the values. In tests, a final mesh 1.6 times as dense moved 9 solution energies by 0.03 eV on average (0.9% of their size, and 0.06 eV at most). Cells of twice the size moved 15 solution energies by 0.05 eV on average (1.4% of their size, and 0.19 eV at most). VASP in our DFT code's place moved 9 solution energies by 0.01 eV on average (0.3% of their size, and 0.03 eV at most).", "host": {"name": "Ti₅Si₃", "structure": "Mn₅Si₃ type", "space_group": "P6_3/mcm (193)", "r²SCAN lattice constants, Å": [7.444, 7.444, 5.113], "r²SCAN bulk modulus, GPa": 148, "supercell": "144 sites, at least 12.89 Å from their images", "formation energy, eV per atom": {"r²SCAN": -0.81, "PBEsol": -0.84, "RPBE": -0.75, "optB86b-vdW": -0.78}, "r²SCAN chemical potentials, in eV from the pure elements'": {"Ti-rich": {"Ti": 0.0, "Si": -2.17}, "Si-rich": {"Ti": -1.3, "Si": 0.0}}}, "sites": {"on the Ti site": {"solution energy, eV": {"against pure Ti": {"r²SCAN": 2.92, "PBEsol": 3.01, "RPBE": 2.85, "optB86b-vdW": 2.81}, "Ti-rich": {"r²SCAN": 2.92, "PBEsol": 3.01, "RPBE": 2.85, "optB86b-vdW": 2.81}, "Si-rich": {"r²SCAN": 1.62, "PBEsol": 1.66, "RPBE": 1.65, "optB86b-vdW": 1.57}}, "agreement": "r²SCAN, PBEsol, RPBE and optB86b-vdW put its value against pure Ti from 2.81 to 3.01 eV, a spread of 7% of r²SCAN's value.", "in r²SCAN": {"guest's nearest atoms' distances, Å": {"Si": [2.62, 2.62, 2.93, 2.97, 2.97], "Ti": [3.11, 3.11, 3.17, 3.17, 3.17, 3.17, 3.22, 3.22, 3.22, 3.22]}, "guest's moment, μB": 0.0, "relaxation volume, Å³": 6.9, "those distances in the perfect crystal, Å": {"Si": [2.56, 2.56, 2.66, 2.77, 2.77], "Ti": [3.12, 3.12, 3.12, 3.12, 3.16, 3.16, 3.16, 3.16, 3.23, 3.23]}, "guest's distance from the site, Å": 0.2, "largest move of a host atom, Å": 0.13, "strain energy of the fixed cell, eV": 0.01, "atoms around the guest (x y z from it, Å)": "Si 2.17 1.47 0.00; Si -2.36 -1.15 0.00; Si 1.47 -2.54 0.00; Si 0.63 -1.09 2.69; Si 0.63 -1.09 -2.69; Ti 0.12 3.10 0.00; Ti -2.75 1.45 0.00; Ti -1.78 -0.17 2.62; Ti -1.78 -0.17 -2.62; Ti 1.03 1.46 2.62; Ti 1.03 1.46 -2.62; Ti -0.81 -2.84 -1.30; Ti 2.86 -0.72 -1.30; Ti 2.86 -0.72 1.30; Ti -0.81 -2.84 1.30", "each Wyckoff site's energy over the lowest, with the quicker settings, eV": [["4d", 0.64], ["6g", 0.0]]}}, "on the Si site": {"solution energy, eV": {"against pure Si": {"r²SCAN": 5.73, "PBEsol": 5.83, "RPBE": 5.52, "optB86b-vdW": 5.55}, "Ti-rich": {"r²SCAN": 3.56, "PBEsol": 3.59, "RPBE": 3.52, "optB86b-vdW": 3.48}, "Si-rich": {"r²SCAN": 5.73, "PBEsol": 5.83, "RPBE": 5.52, "optB86b-vdW": 5.55}}, "agreement": "r²SCAN, PBEsol, RPBE and optB86b-vdW put its value against pure Si from 5.52 to 5.83 eV, a spread of 5% of r²SCAN's value.", "in r²SCAN": {"guest's nearest atoms' distances, Å": {"Ti": [2.68, 2.68, 2.69, 2.69, 2.69, 2.69, 2.86, 2.96, 2.96], "Si": [2.95, 2.95]}, "guest's moment, μB": 0.04, "relaxation volume, Å³": 9.1, "those distances in the perfect crystal, Å": {"Ti": [2.56, 2.56, 2.63, 2.63, 2.63, 2.63, 2.66, 2.77, 2.77], "Si": [3.02, 3.02]}, "guest's distance from the site, Å": 0.04, "largest move of a host atom, Å": 0.24, "strain energy of the fixed cell, eV": 0.02, "atoms around the guest (x y z from it, Å)": "Ti 1.51 1.79 -1.31; Ti -2.31 -0.41 1.31; Ti 1.51 1.79 1.31; Ti -2.31 -0.41 -1.31; Ti 2.50 -1.00 0.00; Ti -0.39 -2.66 0.00; Ti -1.43 2.47 0.00; Si -0.79 1.36 -2.50; Si -0.79 1.36 2.50; Ti 0.58 -1.00 -2.72; Ti 0.58 -1.00 2.72"}}, "added, as an interstitial": {"solution energy, eV": {"r²SCAN": 3.71, "PBEsol": 3.65, "RPBE": 3.71, "optB86b-vdW": 3.51}, "agreement": "r²SCAN, PBEsol, RPBE and optB86b-vdW put it from 3.51 to 3.71 eV, a spread of 5% of r²SCAN's value.", "in r²SCAN": {"form": "The guest lies off the sites, 2.26 Å from the nearest.", "guest's nearest atoms' distances, Å": {"Ti": [2.55, 2.55, 2.55, 2.55, 2.55, 2.55], "Si": [3.14, 3.14, 3.14, 3.14, 3.14, 3.14]}, "guest's moment, μB": 0.0, "relaxation volume, Å³": 17.6, "atoms around the guest (x y z from it, Å)": "Ti -1.04 -1.80 1.47; Ti 2.08 0.00 1.47; Ti -1.04 1.80 1.47; Ti 1.04 -1.80 -1.47; Ti -2.08 0.00 -1.47; Ti 1.04 1.81 -1.47; Si 1.44 2.49 1.26; Si -2.87 0.00 1.26; Si -1.44 -2.49 -1.26; Si 2.87 0.00 -1.26; Si 1.44 -2.49 1.26; Si -1.44 2.49 -1.26", "strain energy of the fixed cell, eV": 0.07}}}, "compared": {"Ti-rich": {"lowest of these sites": {"r²SCAN": "Ti site", "PBEsol": "Ti site", "RPBE": "Ti site", "optB86b-vdW": "Ti site"}, "each route's highest saddle over the guest on its lowest site, eV": {"as an interstitial": {"r²SCAN": 1.41, "PBEsol": 1.3, "RPBE": 1.55, "optB86b-vdW": 1.36}, "by Ti vacancies": {"r²SCAN": 5.52, "PBEsol": 5.58, "RPBE": 5.08, "optB86b-vdW": 5.36}}, "lowest of these routes": {"r²SCAN": "as an interstitial", "PBEsol": "as an interstitial", "RPBE": "as an interstitial", "optB86b-vdW": "as an interstitial"}}, "Si-rich": {"lowest of these sites": {"r²SCAN": "Ti site", "PBEsol": "Ti site", "RPBE": "Ti site", "optB86b-vdW": "Ti site"}, "each route's highest saddle over the guest on its lowest site, eV": {"as an interstitial": {"r²SCAN": 2.71, "PBEsol": 2.65, "RPBE": 2.76, "optB86b-vdW": 2.6}, "by Ti vacancies": {"r²SCAN": 4.22, "PBEsol": 4.23, "RPBE": 3.88, "optB86b-vdW": 4.12}}, "lowest of these routes": {"r²SCAN": "as an interstitial", "PBEsol": "as an interstitial", "RPBE": "as an interstitial", "optB86b-vdW": "as an interstitial"}}}, "run_times": ["r²SCAN relaxation of the perfect supercell, in our DFT code (144 atoms): 132 s on 16 vCPUs (AMD EPYC).", "r²SCAN single points at the full cutoff, on the fine mesh with a search for lower electronic states, and on the coarse mesh, in our DFT code, 7 runs (144 to 145 atoms): 1,126 to 8,199 s each on 32 vCPUs (AMD EPYC, Intel Xeon).", "single points in PBEsol, RPBE, optB86b-vdW, in our DFT code, 4 runs (144 to 145 atoms): 193 to 1,626 s each on 8 vCPUs (AMD EPYC, Intel Xeon).", "relaxations of a reference crystal or molecule in each functional, in our DFT code, 8 runs (2 to 16 atoms): 5 to 34 s each on 8 vCPUs (AMD EPYC).", "a search for single sites' forms with the learned potential PET-OMat-S 1.0, which only proposes structures, 2 runs (144 atoms): 36 to 72 s each on 4 vCPUs (AMD EPYC).", "r²SCAN relaxations of one site, in our DFT code, 2 runs (144 atoms): 186 to 188 s each on 8 vCPUs (AMD EPYC).", "a search for forms and paths with the learned potential PET-OMat-S 1.0, which only proposes structures (145 atoms): 416 s on 8 vCPUs (AMD EPYC).", "a stretch of the search for the lowest path, which is many r²SCAN relaxations and elastic bands, in our DFT code, 2 runs (145 atoms): 35 to 2,736 s each on 16 vCPUs (AMD EPYC)."]}